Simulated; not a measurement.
{"formula": "Tl3Pu3HfS8", "space_group": "R-3m", "property": "relaxed structure and formation energy", "method": {"name": "r²SCAN+rVV10", "program": "dft", "known_error": "On compounds of Pa to Cm in our tests, with or without rVV10, it missed over 50 measured formation enthalpies by 0.07 to 0.08 eV per atom and 147 volumes by 2.2% on average."}, "notes": ["A learned potential took the relaxation's first steps, and DFT finished it. No distortion of lower symmetry was looked for, except any that an order of spins or orbitals brings, so the crystal may be unstable against one.", "The values with spin–orbit coupling rest on a further run, with no atom moved and the spins started along c. All the others leave it out. With Pa to Cm we haven't tested the coupling's effect on the formation energy against measurement, and it can differ much between functionals and between programs.", "The hull is built from a list of measured and predicted phases of these elements, in the same method. Most of those were relaxed by a learned potential and then loosely by DFT, which in a few left the potential's cell as it was.", "In our tests the cohesive energies of 22 transition metals missed by 0.4 eV per atom on average, and a compound carries its elements' errors in proportion.", "In our tests the cohesive energies of Th to Cm missed by up to 1 eV per atom.", "Without spin–orbit coupling, which lowers free atoms of Tl, Pb, Bi and Po, the cohesive energy is too high.", "The density takes Pu's mass number as 244.", "A label such as S1 counts that element's sites, in the structure's order.", "Our list of phases has no other structure of this formula, so none was compared.", "A partly filled 5f shell has several states in r²SCAN, and a calculation can end in one that is up to 0.1 eV per atom above the lowest, with another gap and another ranking of the magnetic orders.", "The moments on plutonium are the spins alone, without the orbital moment, which opposes the spin and is usually as large or larger. The real moments on plutonium, and their order, may be quite different, or they may vanish. With five 5f electrons plutonium's real moment is about 1 μB at most, and with six it is zero, so a larger spin here doesn't mean a larger real moment.", "Plutonium has no stable isotope, so this crystal is radioactive.", "With spin–orbit coupling a gap in r²SCAN+rVV10 is usually too narrow, so it needn't be nearer the real one than the gap without.", "r²SCAN+rVV10 can choose the wrong magnetic order, or give one to a crystal that really has none."], "caution": "Some of these results are doubtful; see the notes after them.", "values": {"formation_energy_eV_per_atom": -1.571, "energy_above_hull_meV_per_atom": 27, "cohesive_energy_eV_per_atom": 4.87, "band_gap_eV": 0.72, "gap_is_direct": false, "least_direct_gap_eV": 0.82, "density_g_per_cm3": 7.15, "volume_Å3_per_atom": 27.56, "magnetic_order": "antiferromagnetic", "kind_of_order_is_decided_in_this_method": false, "net_moment_μB_per_formula_unit": 0.0, "formation_energy_with_spin_orbit_eV_per_atom": -1.524, "band_gap_with_spin_orbit_eV": 0.61, "dimensions_of_bonding": 3, "is_polar": false, "nearest_neighbours_Å": {"Hf–S": 2.57, "Pu–S": 2.76, "Tl–S": 3.19}, "neighbours": {"Tl": "6 S (4 at 3.19 and 2 at 3.20 Å)", "Pu": "6 S (2 at 2.76 and 4 at 2.80 Å) [PuS₆ octahedron, angles 79 to 101°]", "Hf": "6 S at 2.57 Å [HfS₆ octahedron]", "S1": "3 Pu at 2.76 Å and 3 Tl at 3.20 Å", "S2": "1 Hf at 2.57 Å, 2 Pu at 2.80 Å and 2 Tl at 3.19 Å"}, "lowest_mixture_of_other_formulas": [{"formula": "Tl4HfS4", "space_group": "P-1", "share_of_atoms": 0.45, "formation_energy_eV_per_atom": -0.945, "structure_is_from": "the Materials Project"}, {"formula": "Pu2S3", "space_group": "Pnma", "share_of_atoms": 0.417, "formation_energy_eV_per_atom": -2.157, "structure_is_by_analogy": true}, {"formula": "Pu2HfS5", "space_group": "Pnma", "share_of_atoms": 0.133, "formation_energy_eV_per_atom": -2.052, "structure_is_by_analogy": true}], "energy_above_that_mixture_meV_per_atom": 27}, "structure": {"cell": {"a": 8.015, "c": 22.291}, "sites": [["Tl", "9d", 0.5, 0, 0.5], ["Pu", "9e", 0.5, 0, 0], ["Hf", "3a", 0, 0, 0], ["S", "6c", 0, 0, 0.2657], ["S", "18h", 0.1541, 0.8459, 0.0642]], "relaxed_in": "r²SCAN+rVV10", "before_relaxation": {"source": "a calculated one from the Alexandria database", "space_group": "R-3m", "cell": {"a": 7.97, "c": 22.638}, "sites": [["Tl", "9d", 0.5, 0, 0.5], ["Pu", "9e", 0.5, 0, 0], ["Hf", "3a", 0, 0, 0], ["S", "6c", 0, 0, 0.2683], ["S", "18h", 0.1561, 0.8439, 0.063]]}}, "notes_on_the_results": {"notes": ["Through its 6 S, Tl shares edges with 4 Tl, 4 Pu and 2 Hf, and corners with 6 Pu. Through its 6 S, Pu shares edges with 4 Tl, 4 Pu and 2 Hf, and corners with 6 Tl. Through its 6 S, Hf shares edges with 6 Tl and 6 Pu.", "The formation energy is relative to hcp Tl, distorted δ-Pu (not its usual form, antiferromagnetic in r²SCAN+rVV10, unlike the real metal), hcp Hf and orthorhombic S₈.", "The magnetic order is undecided, since the lowest states are too close to rank with confidence.", "Its gap is called direct or indirect in the zone of the magnetic cell, which is twice as large as the crystal's primitive cell and folds its bands. r²SCAN puts the filled 5f levels of plutonium too high and the empty ones too low, so the real gap may be much wider than r²SCAN's.", "Spin–orbit coupling changes the gap by at most a third, and on average narrows the direct gaps by under a third of the least one, so the bands are taken not to be inverted by it. Its band edges weren't searched for again with spin–orbit coupling, so its gap with that may be too wide."]}, "run_times": {"relaxation_and_ground_state": ["The learned potential PET-OMat, first guess at the structure, which DFT may not use (15 atoms): 11 s on 4 vCPUs (AMD EPYC).", "r²SCAN+rVV10 single point (15 atoms, 25 k-points, spin-polarised): 97 s on 4 vCPUs (Intel Xeon).", "r²SCAN+rVV10 single point, 7 runs (spin-polarised): from 49 s (15 atoms, 4×4×4 k-mesh, light settings) to 3.4 min (60 atoms, 16 k-points, light settings) on 16 vCPUs (Intel Xeon), summing to 11 min.", "r²SCAN+rVV10 relaxation, 3 runs (spin-polarised): from 88 s (15 atoms, 100 k-points, 2 steps) to 3.4 min (15 atoms, 4×4×4 k-mesh, 9 steps) on 16 vCPUs (Intel Xeon), summing to 7.2 min.", "r²SCAN+rVV10 single point with band energies, 3 runs (30 atoms, spin-polarised): from 1.9 min (25 k-points, bands at 11 k-points) to 4.3 min (50 k-points, bands at 40 k-points) on 16 vCPUs (Intel Xeon), summing to 8.5 min.", "r²SCAN+rVV10+SOC single point with band energies (30 atoms, 25 k-points, bands at 11 k-points): 20 min on 16 vCPUs (Intel Xeon).", "Together these used 12 vCPU-hours."]}}